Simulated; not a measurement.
{"step": "CCHCHCHCC* → CHCHCHC* + C2*", "face": "RuAl(100)", "about": "Part of a network of reactions for the thermal atomic layer deposition of RuAl on itself. The slab was cut from the crystal at rev-vdW-DF2's lattice (a = 2.993 Å), and is 8.8 Å thick, with its lowest 57% of atoms held and Al outermost. In rev-vdW-DF2 it had the lowest surface energy of 8 endings of 5 low-index faces that aren't polar, each in its smallest cell, at chemical potentials midway between those of the film's equilibria with its two neighbouring solids. In rev-vdW-DF2's tests of this slab with Cl, CO and an adatom, a finer k-mesh than the energies' moved an energy of adsorption by up to 0.02 eV (0.9%), a wider cell (where the site was the same) by 0.02 eV (0.9%), and more held layers by 0.02 eV (1.2%), where the percentages are of those energies' mean size.", "method": "Plane-wave PAW DFT in our DFT code. rev-vdW-DF2 made the structures and vibrations, from starts that learned potentials proposed, and r²SCAN+rVV10, optB88-vdW and RPBE are single points on those structures. optB88-vdW is close kin to rev-vdW-DF2, so their agreement shows little, and RPBE has no dispersion, so it binds large fragments too weakly. A star marks what is adsorbed. Each fragment is alone in its cell on a clean face, where a film that grows is crowded and rough. Energies are electronic, with no zero-point energy unless they say so. The slab is Al48Ru36, with its lowest 48 atoms held, in a cell of 1.07 nm² by 25 Å, with a dipole correction. Its k-mesh is 2×2 shifted for structures and 3×3 for energies, which are extrapolated from a Gaussian smearing of 0.2 eV. Each energy had a search for lower electronic states. rev-vdW-DF2's also tested for a magnet, and the other methods have spin only where it found one. Wavenumbers are with the slab held still, so by the reduced mass the stretch of a bond to one of its atoms is too low, by up to about half where that atom is much the lighter. Reactants and products are each at their lowest found, and apart, from runs that aren't among those timed here. Atoms count as bonded within 1.22 times the sum of their covalent radii plus 0.1 Å, and hollows of different stacking aren't told apart.", "search": "The learned potential PET-MAD began 18 scans and 40 guesses with the bonds half made, and refined the lowest, which it also tried at 24 other places. Another learned potential climbed from 32 copies of the lowest tops. DFT tried 2 of the lowest paths, and a lower one may exist. Moves between sites and conformers are taken to be faster than the step. One calculator jumped between all these structures, which is the likely cause of any warning on its trajectory's energy.", "known_errors": ["Against 15 barriers of small molecules on Ru, Rh, Ir and NiAl, derived from measurements (three are those of functionals that match molecular beams, one of them RPBE), the mean absolute error was 0.41 eV (46% of the mean size) in rev-vdW-DF2, 0.50 (55%) in r²SCAN+rVV10, 0.35 (39%) in optB88-vdW and 0.16 (18%) in RPBE. On average rev-vdW-DF2 put the 7 from the gas 0.56 eV (77%) too low, the 5 splittings on the surface 0.29 eV (31%) too low and the 3 recombinations 0.28 eV (22%) too high. In rev-vdW-DF2, 29 differences between them of over 0.2 eV (0.87 on average) were 58% off, and 86% had the right sign. So rev-vdW-DF2 missed our pass mark (0.2 eV and 25%, with differences under 50% off and 85% right in sign). RPBE met it. Trends between faces are barely tested. No measured case had a halogen, a precursor or a large ligand, or was on Mo or a silicide.", "A random 162 steps were searched again on PET-MAD alone, about three times as hard and from another seed. In rev-vdW-DF2 its top was over 0.1 eV lower (about 14% of a typical barrier) in 24, and that much higher in 11. Only 10 of the lower ones were converged saddles that lead to the products, and those were at most 0.5 eV lower.", "As a test of the program alone, VASP made r²SCAN+rVV10 single points on the same structures for 1099 steps of smaller fragments without spin. Its barriers differed from our DFT code's by a mean 0.004 eV (0.6% of their mean size), and by at most 0.03."], "outcome": "The top is a saddle that was converged on DFT's forces, with a negative curvature along its mode. DFT relaxations from its two sides gave the structures before and after it. Those could stop at 0.05 eV/Å, so either may be a shelf and no true minimum.", "top_above_the_reactants_eV": {"rev-vdW-DF2": 0.86, "r²SCAN+rVV10": 0.83, "optB88-vdW": 0.76, "RPBE": 0.77, "range": "0.10 eV, 12% of their mean size (0.10 eV without RPBE)"}, "reaction_energy_eV": {"rev-vdW-DF2": 0.65, "r²SCAN+rVV10": 0.59, "optB88-vdW": 0.52, "RPBE": 0.39, "range": "0.26 eV, 48% of their mean size (0.13 eV without RPBE)", "signs": "agree"}, "rates": {"about": "By transition-state theory, at kT/h over the highest in free energy of the top and the two sides, with no tunnelling, diffusion or count of equivalent paths. Where two fragments meet, a constant is per site, and is to be multiplied by both coverages. The adsorbate's atoms vibrate harmonically on a rigid slab, with imaginary modes and those under 50 cm⁻¹ raised to that, which understates the entropy of what is loosely bound.", "°C": [200, 300, 400], "forward": {"rev-vdW-DF2_zero_point_change_to_the_top_eV": -0.07, "rev-vdW-DF2_prefactor_over_the_top_at_300_°C_per_s": "2.4e+13", "log10_rate_constant_per_s": {"rev-vdW-DF2": [4.9, 6.5, 7.6], "r²SCAN+rVV10": [5.2, 6.7, 7.8], "optB88-vdW": [5.9, 7.3, 8.3], "RPBE": [5.9, 7.3, 8.3], "range": [1.0, 0.8, 0.7], "range_without_RPBE": [1.0, 0.8, 0.7]}}, "backward": {"rev-vdW-DF2_zero_point_change_to_the_top_eV": 0.0, "rev-vdW-DF2_prefactor_over_the_top_at_300_°C_per_s": "1.2e+12", "log10_rate_constant_per_s": {"rev-vdW-DF2": [9.8, 10.2, 10.5], "r²SCAN+rVV10": [9.5, 9.9, 10.2], "optB88-vdW": [9.5, 9.9, 10.2], "RPBE": [8.1, 8.8, 9.3], "range": [1.7, 1.4, 1.2], "range_without_RPBE": [0.3, 0.3, 0.3]}}}, "in_rev-vdW-DF2": {"apart": {"CCHCHCHCC*": "C to 2 Al and 1 Ru; C to 2 Al; C to 1 Al (×2); C to 3 Al and 1 Ru", "CHCHCHC*": "C to 3 Al and 1 Ru; C to 1 Al", "C2*": "C to 2 Al (×2)"}, "along_the_path": {"before": {"eV_against_the_top_on_the_structures_mesh": -0.7, "parting_C2–C3_Å": 1.5, "bonded": "C to 2 Al and 1 Ru; C to 2 Al; C to 1 Al; C to 3 Al and 1 Ru"}, "top": {"eV_against_the_top_on_the_structures_mesh": 0.0, "parting_C2–C3_Å": 2.27, "bonded": "C to 2 Al and 1 Ru (×2); C to 1 Al; C to 3 Al and 1 Ru"}, "after": {"eV_against_the_top_on_the_structures_mesh": -0.16, "parting_C2–C3_Å": 3.05, "bonded": "C to 2 Al and 1 Ru (×2); C to 1 Al; C to 3 Al and 1 Ru"}}, "at_the_top": {"bonds_to_the_slab_Å": {"C1–Al(s)": [1.98, 2.06], "C1–Ru(s)": [2.48], "C2–Al(s)": [2.0, 2.48], "C2–Ru(s)": [2.45], "C3–Al(s)": [1.98], "C9–Al(s)": [1.95, 2.34, 2.34], "C9–Ru(s)": [2.25]}, "own_bonds_Å": {"C1–C2": 1.32, "C3–H4": 1.1, "C3–C5": 1.37, "C5–H6": 1.1, "C5–C7": 1.43, "C7–H8": 1.1, "C7–C9": 1.4}, "bader_charge_e": -3.95, "bader_charges_e": {"C1": -1.1, "C2": -0.8, "C3": -0.61, "H4": 0.0, "C5": -0.04, "H6": 0.0, "C7": -0.05, "H8": 0.01, "C9": -1.37}, "work_function_eV": {"clean": 3.36, "with_it": 3.83}, "d_band_centre_of_the_bonded_atoms_when_clean_eV": -1.24, "largest_move_of_a_slab_atom_Å": 0.23, "wavenumbers_cm-1": "246i 106 193 212 260 291 298 360 402 432 467 493 541 689 767 863 952 980 1110 1256 1281 1385 1470 1520 2959 2995 3029", "structure_Å": "C1 0.00 0.00 1.18; C2 1.04 0.81 1.22; C3 0.39 2.80 2.09; H4 1.34 3.01 2.59; C5 -0.75 2.82 2.86; H6 -0.70 3.02 3.93; C7 -2.05 2.54 2.33; H8 -2.85 2.50 3.09; C9 -2.45 2.27 1.01; Ru(s) 0.49 0.66 -1.16; Al(s) -1.70 0.22 0.19; Al(s) 0.90 -1.49 0.09; Al(s) 0.17 2.86 0.12; Al(s) 2.65 1.13 0.09; Ru(s) -1.95 2.32 -1.18; Al(s) -2.42 4.40 0.04; Al(s) -4.14 1.90 0.11"}}, "run_times": ["a search for a fragment's poses with the learned potential PET-MAD (93 atoms): 490 s on 16 vCPUs (AMD EPYC).", "a search for a step's saddles with the learned potential PET-MAD (93 atoms): 566 s on 16 vCPUs (AMD EPYC).", "rev-vdW-DF2 search for a saddle and its ends in our DFT code, with the learned potential PET-MAD choosing the steps (93 atoms): 503 s on 16 vCPUs (AMD EPYC).", "rev-vdW-DF2 relaxation of a slab in our DFT code (84 atoms): 28 s on 16 vCPUs (AMD EPYC).", "rev-vdW-DF2 single point on a slab in our DFT code, with a search for lower electronic states, 3 runs (84 to 93 atoms): 19 to 346 s each on 16 vCPUs (AMD EPYC).", "r²SCAN+rVV10 single point on a slab in our DFT code, with a search for lower electronic states, 2 runs (84 to 93 atoms): 89 to 188 s each on 16 vCPUs (AMD EPYC).", "optB88-vdW single point on a slab in our DFT code, with a search for lower electronic states, 2 runs (84 to 93 atoms): 42 to 69 s each on 16 vCPUs (AMD EPYC).", "RPBE single point on a slab in our DFT code, with a search for lower electronic states, 2 runs (84 to 93 atoms): 21 to 48 s each on 16 vCPUs (AMD EPYC).", "searches for saddles and their ends with a learned potential, and not DFT (93 atoms): 22 s on one shared H100.", "rev-vdW-DF2 force constants of an adsorbate by finite differences in our DFT code, 2 runs (93 atoms): 433 to 562 s each on 16 vCPUs (AMD EPYC)."]}